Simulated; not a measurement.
{"formula": "CuAgGa", "space_group": "P4/nmm", "property": "electric field gradients and quadrupole couplings", "method": {"name": "r²SCAN", "program": "dft", "known_error": "In our tests on 74 crystals, 83 quadrupole couplings of various elements lay typically 10% from the measured ones, and within 25% four times in five, though small ones can be far off."}, "notes": ["The gradients are for atoms at rest. Vzz is the tensor's principal value of largest size. A coupling is the size of eQVzz/h, for the isotope's tabulated quadrupole moment Q (Stone, IAEA, INDC(NDS)-0833, 2021)."], "caution": "Some of these results are doubtful; see the notes after them.", "structure": {"origin_choice": 2, "cell": {"a": 2.98, "c": 9.923}, "sites": [["Cu", "2c", 0.25, 0.25, 0.0684], ["Ag", "2c", 0.25, 0.25, 0.3975], ["Ga", "2c", 0.25, 0.25, 0.7886]], "relaxed_in": "r²SCAN", "starting_structure": "a calculated one from the Alexandria database"}, "values": {"sites": {"Cu": {"Vzz_1e21_V_per_m2": 0.97, "asymmetry": 0.0, "Vzz_axis": "along c (towards a neighbouring Ga)", "isotope": "63Cu", "quadrupole_coupling_size_MHz": 5.14, "highest_NQR_line_MHz": 2.57}, "Ag": {"Vzz_1e21_V_per_m2": 1.1, "asymmetry": 0.0}, "Ga": {"Vzz_1e21_V_per_m2": -2.48, "asymmetry": 0.0, "isotope": "69Ga", "quadrupole_coupling_size_MHz": 10.2, "highest_NQR_line_MHz": 5.12}}}, "ground_state": {"method": "r²SCAN", "program": "dft", "energy_above_hull_meV_per_atom": 68, "magnetic_order": "none"}, "notes_on_the_results": {"notes": ["By Löwdin's projections, Cu's d orbitals hold 9.75 electrons, and dxy + dx²−y² − (dxz + dyz)/2 − dz² is 0.00, with z along the axis of Vzz. These counts move charge from anions to cations, so they compare only between sites with like neighbours, and to about 0.03 electron. A positive imbalance makes Vzz more positive, but uneven p orbitals, which aren't counted, often outweigh it.", "At Ag and Ga, a coarser mesh of k-points may change the gradient by up to a quarter, or by 0.04 × 10²¹ V/m² where it is small."]}, "run_times": {"this_property": ["r²SCAN single point with electric field gradients (6 atoms, 4,332 k-points): 7 s on 16 vCPUs (AMD EPYC).", "r²SCAN single point with electric field gradients (6 atoms, 2,048 k-points): 38 s on 4 vCPUs (Intel Xeon).", "r²SCAN single point (6 atoms, 972 k-points): 28 s on 4 vCPUs (Intel Xeon).", "Together these used 6.3 vCPU-minutes."]}}